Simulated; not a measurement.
{"formula": "CaAuGaAl", "space_group": "Cmc2_1", "property": "electric field gradients and quadrupole couplings", "method": {"name": "r²SCAN", "program": "dft", "known_error": "These runs use's own PAW data, which differ from the ground state's."}, "notes": ["The gradients are for atoms at rest. Vzz is the tensor's principal value of largest size. A coupling is the size of eQVzz/h, for the isotope's tabulated quadrupole moment Q (Stone, IAEA, INDC(NDS)-0833, 2021).", "Spin–orbit coupling is left out, which can move the gradients at and beside Au. In our tests it moved some heavy elements' by next to nothing, and Bi's in Bi₂Se₃ by over half."], "caution": "Some of these results are doubtful; see the notes after them.", "structure": {"cell": {"a": 4.43, "b": 10.329, "c": 6.881}, "sites": [["Ca", "4a", 0, 0.0799, 0], ["Au", "4a", 0, 0.2083, 0.4986], ["Ga", "4a", 0, 0.3747, 0.1975], ["Al", "4a", 0, 0.3628, 0.8104]], "relaxed_in": "r²SCAN", "starting_structure": "a calculated one from the Open Quantum Materials Database"}, "values": {"sites": {"Ca": {"Vzz_1e21_V_per_m2": 2.28, "asymmetry": 0.69, "isotope": "43Ca", "quadrupole_coupling_size_MHz": 2.25, "highest_NQR_line_MHz": 0.457}, "Au": {"Vzz_1e21_V_per_m2": -6.93, "asymmetry": 0.89, "Vzz_axis": "along a", "isotope": "197Au", "quadrupole_coupling_size_MHz": 91.6, "highest_NQR_line_MHz": 51.5}, "Ga": {"Vzz_1e21_V_per_m2": -3.16, "asymmetry": 0.44, "isotope": "69Ga", "quadrupole_coupling_size_MHz": 13.1, "highest_NQR_line_MHz": 6.75}, "Al": {"Vzz_1e21_V_per_m2": 1.52, "asymmetry": 0.46, "isotope": "27Al", "quadrupole_coupling_size_MHz": 5.4, "highest_NQR_line_MHz": 1.56}}}, "ground_state": {"method": "r²SCAN", "program": "dft", "energy_above_hull_meV_per_atom": 52, "magnetic_order": "none"}, "notes_on_the_results": {"notes": ["By Löwdin's projections in the DFT code, Au's d orbitals hold 9.53 electrons, and dxy + dx²−y² − (dxz + dyz)/2 − dz² is 0.00, with z along the axis of Vzz. These counts move charge from anions to cations, so they compare only between sites with like neighbours, and to about 0.03 electron. A positive imbalance makes Vzz more positive, but uneven p orbitals, which aren't counted, often outweigh it.", "The gradient at Au is less sure than the known error says. Those of linear gold(I) were 11 to 38% too small, and those of square-planar gold(III) up to 1.9 mm/s off, most of all where the measured one is near zero.", "At Ca, Ga and Al, a coarser mesh of k-points may change the gradient by up to a quarter, or by 0.04 × 10²¹ V/m² where it is small.", "Where the asymmetry is near 1, Vzz's sign and axis say little."]}, "run_times": {"this_property": ["r²SCAN single point with electric field gradients (8 atoms, 2,700 k-points): 3.2 min on 4 vCPUs (Intel Xeon).", "r²SCAN single point with electric field gradients on a coarser k-mesh as a check (8 atoms, 1,344 k-points): 87 s on 4 vCPUs (Intel Xeon).", "r²SCAN single point (8 atoms, 576 k-points): 39 s on 4 vCPUs (Intel Xeon).", "Together these used 21 vCPU-minutes."]}}